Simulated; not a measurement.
{"formula": "GaAl2N3", "space_group": "Cm", "property": "spin–orbit splittings at the band edges", "method": {"name": "r²SCAN with spin–orbit coupling", "program": "dft", "known_error": "In our tests on 11 semiconductors with no atom heavier than tellurium, r²SCAN's split-off energies were typically 5% under the measured ones (in Carrier and Wei, arXiv:cond-mat/0403409), while its gaps are usually too narrow, and its spin splittings have had only one test against measurement (Sakano et al., arXiv:1205.3005)."}, "notes": ["The bands, and so the gap, were made self-consistent with spin–orbit coupling, with no atom moved.", "The remaining notes are on the crystal's structure and ground state.", "The gap in r²SCAN is typically 20 to 30% too narrow, by our tests."], "structure": {"cell": {"a": 11.475, "b": 3.131, "c": 7.413, "beta": 104.81}, "sites": [["Ga", "2a", 0, 0, 0], ["Ga", "2a", 0.3325, 0, 0.6641], ["Al", "2a", 0.0556, 0, 0.6086], ["Al", "2a", 0.3866, 0, 0.2773], ["Al", "2a", 0.6655, 0, 0.3324], ["Al", "2a", 0.7208, 0, 0.945], ["N", "2a", 0.1282, 0, 0.8691], ["N", "2a", 0.1784, 0, 0.4784], ["N", "2a", 0.4621, 0, 0.5367], ["N", "2a", 0.5144, 0, 0.1574], ["N", "2a", 0.7913, 0, 0.2067], ["N", "2a", 0.8451, 0, 0.8202]], "relaxed_in": "r²SCAN", "starting_structure": "a calculated one from the Materials Project"}, "values": {"r²SCAN_gap_without_the_coupling_eV": 3.89, "r²SCAN_gap_with_the_coupling_eV": 3.88, "valence_top_at": "Γ", "conduction_bottom_at": "Γ", "valence_spin_splitting_meV": 1, "valence_spin_splitting_coefficient_α_eV_Å": 0.14, "conduction_spin_splitting_meV": 0, "conduction_spin_splitting_coefficient_α_eV_Å": "under 0.05"}, "measured": ["Measured on Al2GaN3 (alloy, P63mc): band gap 4.87 eV (film, optical transmittance and reflectance)."], "ground_state": {"method": "r²SCAN", "program": "dft", "energy_above_hull_meV_per_atom": 6, "magnetic_order": "none"}, "notes_on_the_results": {"notes": ["Without the coupling, the valence edge at Γ has three levels within 72 meV. With it, the second pair of levels there lies 23 meV lower than the first, and the third 75 meV lower. The closest fit to one threefold level has a split-off energy of 18 meV. That doesn't count as a value, since unrelated levels can fit so small an energy by chance.", "Without the coupling, the conduction edge isn't a threefold level that lies clear of the other bands, so it gets no split-off energy.", "Spins at the valence edge: the band's two branches lie 1.5 meV apart. The edge lies 0.005 Å⁻¹ from Γ, where time reversal makes them meet, and under 1 meV higher than the band there. Near Γ they part by 2αk, with a linear coefficient α of 0.14 eV Å along [0 1 0] and next to nothing across it. The spins keep mostly to one axis, along [1 0 3]. Their component along it makes up 100% of their squared length, with each direction of k weighted by its splitting squared.", "Spins at the conduction edge: the band's two branches lie within 1 meV of each other. Near Γ they have no splitting that is linear in k, or one with a coefficient under 0.05 eV Å."]}, "run_times": {"this_property": ["r²SCAN+SOC single point with band energies (12 atoms, 81 k-points, with a search for the band edges): 1.9 min on 16 vCPUs (AMD EPYC)."]}}